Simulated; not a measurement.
{"material": "amorphous HfO₂", "defect": "Re in place of Hf", "method": "These results are calculated by density functional theory, in the hybrid HSE06 unless a key names another functional. The film is modelled by 6 periodic cells, with no surface, which were chosen from 12 for a low energy and a wide gap. First the learned potential PET-MAD-S 1.6 quenched them from the melt at about 70 K/ps, with springs to keep hot anions from pairing. r²SCAN then aged each by keeping whichever of over 100 local disturbances lowered it, and r²SCAN+rVV10 relaxed it to zero stress. Plain r²SCAN then relaxed its atoms once more. Each site is a random Hf atom of a cell. The film only relaxes about the defect, and isn't melted or annealed with it, so an impurity that was there during growth may be bonded otherwise. Our plane-wave PAW DFT code relaxed each charge at fixed volume and spin, first in r²SCAN (500 eV) from distorted starts and from the neighbouring charges' structures, and then in HSE06 (450 eV) from the best of those, at Γ. Spin–orbit coupling and zero-point motion are left out. Charged cells have Kumagai and Oba's correction, and vertical levels that of Gake et al., both in our own code, with the film's dielectric constants from perturbation theory in r²SCAN, at Γ in one to three of its cells.", "known_error": "In our tests, mostly on vacancies, H and main-group guests in oxides and nitrides, a site's thermodynamic level in HSE06 moved by 0.05 eV in VASP at the same structures (root mean square), by 0.2 in a cell four times as large, and by 0.2 with 60% more starts, which moved a mean of six sites by 0.1. Most hardly moved, and a few by 1 eV or more. Those starts moved HSE06's vertical levels by 0.4 eV, and formation energies in both HSE06 and r²SCAN by 0.2, apart from two sites in Si₃N₄. Where we compared them, HSE06's gaps of such cells lay from about 1.5 eV under measured ones (SiO₂ and AlN) to about 1 over (Nb₂O₅), so whether a level near an edge is in a real film's gap isn't settled.", "check_against_measurements": "In HSE06, eleven vertical levels in amorphous oxides were 0.9 eV from measured absorption, photoemission and detrapping energies (root mean square), which misses our bar of 0.6, though an absorption also has the attraction that these leave out. The error in a change was 1.2 eV, against 2.1 for predicting none. HSE06's thermodynamic levels in two silicate glasses failed against redox potentials in melts: under 80% of pairs were in order, and changes were worse than predicting none. A melt compensates each charge and these cells don't, and the errors follow the defect's charge, by about 1 eV for each unit.", "definitions": "A level is the Fermi level at which two relaxed charges are equal in energy, whatever barrier lies between them. A vertical level keeps the atoms of its first charge, and has no attraction between electron and hole. Each method's edges are its own highest filled and lowest empty levels of the same cell with nothing added. They can be tail states, and they and the film's own traps can lie on the miscoordinated atoms that a fast quench leaves. U is the level at which a charge gains an electron less that at which it loses one. It is given only at sites where every carrier is on or beside the defect, and the spin on the Re changes in both steps with no bond between anions made or broken, so its mean needn't be the difference of the mean levels. A carrier counts as spread if under about half of it lies in a sphere of 15 atoms' volume. So small a cell can't hold a shallow, hydrogen-like state. A state with no unpaired electron is spin-restricted. Each method has its own state of each charge, which is the lowest that it found, except that one with a spread carrier has to be 0.7 eV lower to count, and one with a carrier trapped elsewhere 0.5 eV. Charges that weren't tried can be lower, as the film itself can trap further carriers. A bond is any contact within 0.45 Å of the covalent radii's sum that no third atom bridges at over 80°. Formation energies have the Fermi level at the method's own valence edge, and exchange atoms with hcp Re and hcp Hf. They leave out what the glass itself gained, where undoing the defect shows a gain. If the Re held all the change, its formal valence would be the charge plus 4. An atom's spin or share is that in its Voronoi cell.", "charges_tried": ["+3", "+2", "+1", "0", "−1"], "site": "5 of 6", "place_angstrom": [5.41, 1.33, 4.02], "bonds_of_the_Hf_that_was_there_in_r2scan": "O at 1.93, O at 2.04, O at 2.06, O at 2.09, O at 2.11, O at 2.15 Å", "the_host_cells_atoms_by_number_of_bonds_in_r2scan": {"Hf": {"5": 1, "6": 17, "7": 16, "8": 1, "9": 1}, "O": {"2": 2, "3": 48, "4": 22}}, "structure_before_relaxing_made_from_the_r2scan_host": {"lattice_angstrom": [[11.121, 0.202, -0.323], [0.203, 11.042, -0.149], [-0.323, -0.149, 10.817]], "positions_angstrom": {"Hf1": [4.98, 5.27, 3.17], "Hf2": [10.66, 5.91, 9.07], "Hf3": [10.78, 9.32, 4.62], "Hf4": [8.72, 0.39, 9.89], "Hf5": [2.32, 7.56, 9.04], "Hf6": [1.1, 0.61, 3.82], "Hf7": [5.89, 2.84, 9.09], "Hf8": [9.4, 3.11, 7.99], "Hf9": [2.0, 3.44, 8.98], "Hf10": [10.93, 4.09, 4.29], "Hf11": [3.6, 10.79, 1.56], "Hf12": [7.27, 9.58, 3.83], "Hf13": [7.41, 6.51, 8.43], "Hf14": [3.95, 2.83, 0.96], "Hf15": [3.06, 3.45, 5.33], "Hf16": [5.07, 8.08, 0.46], "Hf17": [4.77, 7.04, 6.09], "Hf18": [9.9, 5.91, 1.85], "Hf19": [1.32, 6.04, 6.31], "Hf20": [1.15, 1.34, 0.29], "Hf21": [9.69, 2.65, 1.61], "Hf22": [2.74, 8.35, 3.7], "Hf23": [10.43, 8.99, 8.41], "Hf24": [6.66, 0.23, 1.15], "Hf25": [2.11, 5.66, 0.87], "Hf26": [8.87, 1.4, 5.24], "Hf27": [3.83, 10.67, 5.91], "Hf28": [0.79, 0.04, 7.75], "Hf29": [7.2, 9.42, 6.94], "Hf30": [8.52, 8.48, 0.38], "Hf31": [6.93, 5.32, 0.62], "Hf32": [4.43, 10.72, 9.2], "Hf33": [6.43, 3.91, 5.71], "Hf34": [0.59, 8.79, 1.26], "Hf35": [8.18, 6.65, 5.09], "O36": [8.67, 4.35, 1.07], "O37": [10.14, 7.97, 1.64], "O38": [5.57, 1.1, 10.1], "O39": [9.6, 5.77, 3.84], "O40": [1.12, 7.64, 5.08], "O41": [0.56, 7.69, 10.29], "O42": [5.56, 6.47, 1.66], "O43": [5.19, 10.17, 0.38], "O44": [9.01, 8.42, 4.2], "O45": [1.25, 2.38, 4.8], "O46": [3.94, 3.25, 9.78], "O47": [5.96, 7.8, 7.59], "O48": [0.91, 9.47, 3.23], "O49": [6.46, 4.76, 9.46], "O50": [1.7, 5.43, 9.55], "O51": [2.92, 0.15, 7.9], "O52": [0.31, 6.98, 7.92], "O53": [10.58, -0.02, 9.11], "O54": [3.12, 10.57, 3.61], "O55": [3.07, 6.75, 7.3], "O56": [9.07, 7.45, 9.44], "O57": [3.5, 6.95, 0.02], "O58": [9.49, 2.67, 3.74], "O59": [3.82, 1.52, 5.39], "O60": [0.0, 3.83, 8.78], "O61": [4.81, 3.33, 3.99], "O62": [5.56, 10.47, 4.6], "O63": [1.73, 7.18, 2.15], "O64": [0.06, 5.55, 0.54], "O65": [4.97, 1.23, 2.02], "O66": [7.13, 9.21, 1.81], "O67": [4.55, 5.03, 5.66], "O68": [10.21, 1.58, 6.78], "O69": [8.44, 3.38, 6.28], "O70": [6.57, 8.01, 5.03], "O71": [6.51, 7.24, 10.26], "O72": [10.36, 2.31, -0.39], "O73": [5.53, 10.49, 7.42], "O74": [10.8, 5.14, 6.0], "O75": [7.87, 2.03, 8.84], "O76": [2.0, 3.34, 0.27], "O77": [7.16, 0.42, 3.14], "O78": [8.53, 7.67, 6.91], "O79": [7.39, 10.06, 10.35], "O80": [1.75, 4.89, 4.66], "O81": [3.7, 8.69, 5.56], "O82": [8.36, -1.0, 8.35], "O83": [6.99, 5.67, 6.59], "O84": [2.42, 1.56, 2.18], "O85": [3.38, 4.58, 2.01], "O86": [4.05, 6.82, 4.01], "O87": [1.18, 1.61, 9.02], "O88": [6.84, 5.29, 4.09], "O89": [5.77, 3.83, 1.31], "O90": [3.92, 8.78, 2.04], "O91": [2.39, 3.99, 7.09], "O92": [8.87, 5.04, 8.53], "O93": [8.27, 1.39, 0.86], "O94": [10.12, 9.84, -0.04], "O95": [8.08, 10.58, 5.48], "O96": [11.11, 1.24, 1.8], "O97": [1.44, 9.28, 8.47], "O98": [1.82, 10.35, 0.72], "O99": [5.49, 3.0, 7.24], "O100": [10.67, 9.74, 6.53], "O101": [1.69, 10.79, 5.66], "O102": [6.91, 2.06, 5.01], "O103": [10.45, 11.26, 4.11], "O104": [3.31, 0.96, -0.1], "O105": [8.13, 6.72, 1.45], "O106": [3.96, 8.71, 9.39], "O107": [11.02, 4.19, 2.27], "Re108": [5.41, 1.33, 4.02]}}, "gap_in_hse06_ev": 5.72, "gap_in_r2scan_ev": 4.56, "levels": [{"charges": "+3/+2", "above_valence_edge_in_hse06_ev": 1.3, "below_conduction_edge_in_hse06_ev": 4.42, "above_valence_edge_in_r2scan_ev": 0.85}, {"charges": "+2/+1", "above_valence_edge_in_hse06_ev": 1.91, "below_conduction_edge_in_hse06_ev": 3.81, "above_valence_edge_in_r2scan_ev": 1.31}, {"charges": "+1/0", "above_valence_edge_in_hse06_ev": 2.86, "below_conduction_edge_in_hse06_ev": 2.86, "above_valence_edge_in_r2scan_ev": 2.24}, {"charges": "0/−1", "above_valence_edge_in_hse06_ev": 4.18, "below_conduction_edge_in_hse06_ev": 1.53, "above_valence_edge_in_r2scan_ev": 3.24}], "vertical_levels": [{"from_charge": "+3", "to_charge": "+2", "above_valence_edge_in_hse06_ev": 2.24, "below_conduction_edge_in_hse06_ev": 3.47}, {"from_charge": "+2", "to_charge": "+3", "above_valence_edge_in_hse06_ev": 0.35, "below_conduction_edge_in_hse06_ev": 5.36}, {"from_charge": "+2", "to_charge": "+1", "above_valence_edge_in_hse06_ev": 2.96, "below_conduction_edge_in_hse06_ev": 2.75}, {"from_charge": "+1", "to_charge": "+2", "above_valence_edge_in_hse06_ev": 0.91, "below_conduction_edge_in_hse06_ev": 4.8}, {"from_charge": "+1", "to_charge": "0", "above_valence_edge_in_hse06_ev": 4.11, "below_conduction_edge_in_hse06_ev": 1.61}, {"from_charge": "0", "to_charge": "+1", "above_valence_edge_in_hse06_ev": 1.71, "below_conduction_edge_in_hse06_ev": 4.01}, {"from_charge": "0", "to_charge": "−1", "above_valence_edge_in_hse06_ev": 5.38, "below_conduction_edge_in_hse06_ev": 0.33}, {"from_charge": "−1", "to_charge": "0", "above_valence_edge_in_hse06_ev": 2.39, "below_conduction_edge_in_hse06_ev": 3.32}], "u_by_charge_in_hse06_ev": {"+2": 0.61, "+1": 0.95, "0": 1.33}, "states_in_hse06": [{"charge": "+3", "unpaired_electrons": 0, "lowest_of_the_charges_tried_at_fermi_levels": "below 1.30 eV", "formation_energy_in_r2scan_ev": 3.08, "correction_included_in_hse06_ev": 0.62, "bonds_of_the_added_Re": "O at 1.77, O at 1.80, O at 1.86, O at 1.89, O at 1.91, O at 1.92 Å", "other_minima": [{"uncorrected_energy_over_this_in_hse06_ev": 0.73, "unpaired_electrons": 2, "carriers": "some trapped elsewhere in the film"}], "unpaired_electrons_tried_in_either_method": [0, 2], "starts": {"HSE06": 2, "r²SCAN": 14}, "largest_force_ev_per_angstrom": 0.038, "relaxed_positions_of_atoms_that_moved_over_0.15_angstrom": {"Hf15": [2.86, 3.47, 5.32], "O59": [4.03, 1.59, 5.05], "O61": [5.5, 3.14, 3.76], "O62": [5.55, 10.64, 4.41], "O65": [5.0, 1.21, 2.22], "O66": [7.31, 9.39, 1.84], "O67": [4.48, 4.79, 5.32], "O77": [7.15, 0.61, 3.21], "O83": [6.72, 5.7, 6.57], "O102": [6.77, 1.75, 5.32], "Re108": [5.62, 1.36, 4.02]}}, {"charge": "+2", "unpaired_electrons": 1, "carriers": "on or beside the defect", "lowest_of_the_charges_tried_at_fermi_levels": "above 1.30 eV and below 1.91 eV", "formation_energy_in_r2scan_ev": 3.93, "correction_included_in_hse06_ev": 0.24, "bonds_of_the_added_Re": "O at 1.80, O at 1.85, O at 1.91, O at 1.94, O at 1.95, O at 1.97 Å", "atoms_with_most_spin": [{"atom": "Re108", "spin": 0.69}], "unpaired_electrons_tried_in_either_method": [1], "starts": {"HSE06": 1, "r²SCAN": 9}, "largest_force_ev_per_angstrom": 0.038, "relaxed_positions_of_atoms_that_moved_over_0.15_angstrom": {"O59": [3.98, 1.48, 5.24], "O61": [4.97, 3.2, 3.96], "O62": [5.52, 10.63, 4.49], "O65": [4.99, 1.28, 2.17], "O66": [7.27, 9.33, 1.84]}}, {"charge": "+1", "unpaired_electrons": 2, "carriers": "on or beside the defect", "lowest_of_the_charges_tried_at_fermi_levels": "above 1.91 eV and below 2.86 eV", "formation_energy_in_r2scan_ev": 5.23, "correction_included_in_hse06_ev": 0.02, "bonds_of_the_added_Re": "O at 1.83, O at 1.91, O at 1.95, O at 1.97, O at 2.05, O at 2.06 Å", "atoms_with_most_spin": [{"atom": "Re108", "spin": 1.42}, {"atom": "O62", "spin": 0.12, "from_the_added_atom_angstrom": 1.9, "bonds": "Re at 1.91, Hf at 2.12, Hf at 2.24 Å"}], "unpaired_electrons_tried_in_either_method": [0, 2], "starts": {"HSE06": 1, "r²SCAN": 12}, "largest_force_ev_per_angstrom": 0.022, "relaxed_positions_of_atoms_that_moved_over_0.15_angstrom": {"O59": [3.91, 1.51, 5.27], "O61": [5.0, 3.28, 3.99], "O66": [7.25, 9.3, 1.83], "O102": [6.77, 1.92, 5.13]}}, {"charge": "0", "unpaired_electrons": 3, "carriers": "on or beside the defect", "lowest_of_the_charges_tried_at_fermi_levels": "above 2.86 eV and below 4.18 eV", "formation_energy_in_r2scan_ev": 7.47, "bonds_of_the_added_Re": "O at 1.92, O at 1.99, O at 2.00, O at 2.03, O at 2.07, O at 2.07 Å", "atoms_with_most_spin": [{"atom": "Re108", "spin": 2.16}, {"atom": "O102", "spin": 0.15, "from_the_added_atom_angstrom": 1.9, "bonds": "Re at 1.92, Hf at 2.09, Hf at 2.10 Å"}, {"atom": "O62", "spin": 0.13, "from_the_added_atom_angstrom": 2.0, "bonds": "Re at 2.00, Hf at 2.04, Hf at 2.20 Å"}, {"atom": "O61", "spin": 0.13, "from_the_added_atom_angstrom": 2.0, "bonds": "Re at 1.99, Hf at 2.09, Hf at 2.21, Hf at 2.80 Å"}], "unpaired_electrons_tried_in_either_method": [1, 3], "starts": {"HSE06": 1, "r²SCAN": 12}, "largest_force_ev_per_angstrom": 0.039, "relaxed_positions_of_atoms_that_moved_over_0.15_angstrom": {"Hf7": [5.88, 2.92, 9.23], "Hf8": [9.34, 3.2, 7.86], "O46": [3.85, 3.16, 9.66], "O59": [3.89, 1.63, 5.23], "O61": [5.32, 3.33, 3.85], "O66": [7.25, 9.34, 1.84], "O67": [4.45, 4.94, 5.47], "O69": [8.43, 3.48, 6.09], "O77": [7.23, 0.58, 3.2], "O83": [6.76, 5.74, 6.56], "O85": [3.51, 4.51, 1.99], "O89": [5.89, 3.65, 0.74], "O92": [8.86, 5.13, 8.37], "O99": [5.52, 3.2, 7.37], "O102": [6.77, 1.82, 5.44]}}, {"charge": "−1", "unpaired_electrons": 2, "carriers": "on or beside the defect", "lowest_of_the_charges_tried_at_fermi_levels": "above 4.18 eV", "formation_energy_in_r2scan_ev": 10.71, "correction_included_in_hse06_ev": 0.18, "bonds_of_the_added_Re": "O at 1.98, O at 2.05, O at 2.08, O at 2.10, O at 2.10, O at 2.12 Å", "atoms_with_most_spin": [{"atom": "Re108", "spin": 1.53}], "other_minima": [{"uncorrected_energy_over_this_in_hse06_ev": 0.73, "unpaired_electrons": 4, "carriers": "some trapped elsewhere in the film"}], "unpaired_electrons_tried_in_either_method": [0, 2, 4], "starts": {"HSE06": 2, "r²SCAN": 13}, "largest_force_ev_per_angstrom": 0.015, "relaxed_positions_of_atoms_that_moved_over_0.15_angstrom": {"Hf14": [3.87, 2.87, 1.18], "Hf33": [6.44, 3.74, 5.76], "O61": [4.3, 3.17, 3.42], "O66": [7.33, 9.42, 1.87], "O67": [4.55, 4.82, 5.38], "O69": [8.5, 3.45, 6.1], "O77": [7.19, 0.68, 3.25], "O83": [6.74, 5.71, 6.55], "O85": [3.34, 4.77, 1.88], "O92": [8.85, 5.08, 8.36], "O99": [5.47, 3.16, 7.4], "O102": [6.8, 1.76, 5.54], "Re108": [5.5, 1.58, 4.07]}}]}